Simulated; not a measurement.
{"formula": "Ba6Rh2Pt", "space_group": "P-31m", "property": "relaxed structure and formation energy", "method": {"name": "r²SCAN", "program": "our DFT code", "known_error": "On alloys and other crystals with few anions or none in our tests, it missed measured formation enthalpies by 0.05 eV per atom and volumes by 1.5% on average. Its competing phases and elements may have used any of our builds. Put on one zero, their energies agreed within 0.13 meV per atom in nine of ten, but about one magnetic run in fifty ended in another state."}, "notes": ["A learned potential took the relaxation's first steps, and DFT finished it. No distortion of lower symmetry was looked for, except any that an order of spins or orbitals brings, so the crystal may be unstable against one.", "The values with spin–orbit coupling rest on a further run, with no atom moved and the spins started along c. All the others leave it out. In our tests on six compounds, our DFT code and VASP differed by 0.01 eV per atom on average in the coupling's effect on the formation energy.", "The hull is built from a list of measured and predicted phases of these elements, in the same method. Most of those were relaxed by a learned potential and then loosely by DFT, which in a few left the potential's cell as it was.", "In our tests the cohesive energies of 22 transition metals missed by 0.4 eV per atom on average, and a compound carries its elements' errors in proportion.", "The states at the Fermi level are averaged over about 0.1 eV.", "The formation energy is relative to bcc Ba, fcc Rh and fcc Pt.", "Our list of phases has no other structure of this formula, so none was compared.", "r²SCAN can give a metal moments that are too large, or that the real one lacks, and can choose the wrong order."], "caution": "Some of these results are doubtful; see the notes after them.", "values": {"formation_energy_eV_per_atom": -0.349, "energy_above_hull_meV_per_atom": 41, "cohesive_energy_eV_per_atom": 3.55, "band_gap_eV": 0.0, "states_at_fermi_level_per_eV_per_atom": 0.51, "unenhanced_sommerfeld_coefficient_mJ_per_K2_per_mol_of_atoms": 1.21, "density_g_per_cm3": 5.49, "volume_Å3_per_atom": 41.17, "magnetic_order": "ferromagnetic", "kind_of_order_is_decided_in_this_method": false, "net_moment_μB_per_formula_unit": 0.91, "formation_energy_with_spin_orbit_eV_per_atom": -0.329, "band_gap_with_spin_orbit_eV": 0.0, "states_at_fermi_level_with_spin_orbit_per_eV_per_atom": 0.53, "dimensions_of_bonding": 3, "is_polar": false, "nearest_neighbours_Å": {"Ba–Rh": 3.07, "Ba–Pt": 3.21}, "neighbours": {"Ba": "2 Rh at 3.07 Å and 1 Pt at 3.21 Å", "Rh": "6 Ba at 3.07 Å [octahedron]", "Pt": "6 Ba at 3.21 Å [octahedron]"}, "lowest_mixture_of_other_formulas": [{"formula": "Ba3Rh", "space_group": "C2/m", "share_of_atoms": 0.444, "formation_energy_eV_per_atom": -0.224, "structure_is_by_analogy": true}, {"formula": "Ba2Pt", "space_group": "R-3m", "share_of_atoms": 0.333, "formation_energy_eV_per_atom": -0.723, "structure_is_from": "Alexandria"}, {"formula": "BaRh", "space_group": "R-3m", "share_of_atoms": 0.222, "formation_energy_eV_per_atom": -0.223, "structure_is_from": "Alexandria"}], "energy_above_that_mixture_meV_per_atom": 41}, "structure": {"cell": {"a": 7.649, "c": 7.313}, "sites": [["Ba", "6k", 0.3355, 0, 0.2359], ["Rh", "2c", "1/3", "2/3", 0], ["Pt", "1b", 0, 0, 0.5]], "relaxed_in": "r²SCAN", "before_relaxation": {"source": "a calculated one from the Alexandria database", "space_group": "P-31m", "cell": {"a": 7.742, "c": 7.337}, "sites": [["Ba", "6k", 0.3372, 0, 0.2402], ["Rh", "2c", "1/3", "2/3", 0], ["Pt", "1b", 0, 0, 0.5]]}}, "notes_on_the_results": {"notes": ["The magnetic order is undecided, since a rougher run with opposed spins, which are slight within the atomic spheres, ended near or below parallel spins and wasn't followed up."]}, "run_times": {"relaxation_and_ground_state": ["The learned potential PET-MAD, first guess at the structure, which DFT may not use (9 atoms): 13 s on 4 vCPUs (AMD EPYC).", "Our DFT code, r²SCAN single point, 6 runs (9 atoms): from 12 s (5×5×5 k-mesh, light settings) to 38 s (5×5×5 k-mesh, spin-polarised, light settings) on 4 vCPUs (AMD EPYC), summing to 2.3 min.", "Our DFT code, r²SCAN single point, 4 runs (spin-polarised, light settings): from 14 s (9 atoms, 5×5×5 k-mesh) to 32 s (18 atoms, 75 k-points) on 16 vCPUs (AMD EPYC), summing to 87 s.", "Our DFT code, r²SCAN relaxation, 5 runs (9 atoms): from 6 s (7×7×7 k-mesh, 2 steps) to 25 s (7×7×7 k-mesh, spin-polarised, 2 steps) on 16 vCPUs (AMD EPYC), summing to 79 s.", "Our DFT code, r²SCAN single point with band energies (9 atoms, 7×7×7 k-mesh, bands at 106 k-points, spin-polarised): 22 s on 16 vCPUs (AMD EPYC).", "Our DFT code, r²SCAN single point with density of states (9 atoms, 4×4×4 k-mesh, 8×8×8 k-mesh for the density of states, spin-polarised): 22 s on 16 vCPUs (AMD EPYC).", "Our DFT code, r²SCAN+SOC single point with density of states (9 atoms, 4×4×4 k-mesh, 8×8×8 k-mesh for the density of states): 28 s on 16 vCPUs (AMD EPYC).", "Together these used 74 vCPU-minutes."]}}